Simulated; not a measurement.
{"formula": "IrPt2Sn4", "space_group": "R-3m", "property": "optical response and colour of a metal", "method": {"name": "r²SCAN", "program": "dft", "known_error": "In our tests on 21 metals, its reflectance near 633 nm missed the measured one by 4 percentage points in the median, but by 19 to 28 in copper, TiN and AuAl₂, and in an earlier test by 38 in VN."}, "notes": ["The spectrum is that of independent particles, without local fields or spin–orbit coupling. The free electrons' damping isn't calculated, but taken as 0.1 eV. The transitions between bands are smeared by 0.1 eV, and their lifetimes, which would smooth peaks and dips, are left out.", "A reflectance is a flat surface's at normal incidence, and the colour is that of its mirror reflection in daylight. They and ε are means over polarisations. The film is free-standing and has that mean ε, and the sunlight is AM1.5G. The sphere is far smaller than the wavelength, and a value for a range is a mean over photon energy. The dip is the lowest clear local minimum from 390 to 750 nm, and its place is only rough.", "The lowest plasmon is taken as the first energy at which ε₁ rises through zero with an ε₂ under 2, or under 5 if that zero is sharp. The strongest peak of energy loss can lie far higher. Over 8 eV ε₁ often grazes zero, so the plasmon can be many eV wide, and another zero could have counted. Its energy hasn't been tested against measurement."], "structure": {"cell": {"a": 4.244, "c": 28.295}, "sites": [["Ir", "3a", 0, 0, 0], ["Pt", "6c", 0, 0, 0.0974], ["Sn", "6c", 0, 0, 0.1998], ["Sn", "6c", 0, 0, 0.3764]], "relaxed_in": "r²SCAN", "starting_structure": "a calculated one from the Alexandria database"}, "values": {"unscreened_plasma_energy_of_free_electrons_eV": 5.84, "least_unscreened_plasma_energy_over_polarisations_eV": 4.1, "polarisation_of_plasmon_and_onset": "across c", "lowest_plasmon_eV": 15.1, "interband_onset_eV": null, "reflectance_percent": {"450 nm": 54, "550 nm": 48, "633 nm": 50, "650 nm": 51}, "permittivity_at_633_nm": {"ε1": -0.43, "ε2": 14}, "dip_in_reflectance": {"wavelength_nm": 580, "reflectance_percent": 47}, "interband_ε2": {"0.5 eV": 27, "0.75 eV": 23, "1 eV": 36, "1.25 eV": 22, "1.5 eV": 17, "2 eV": 13, "3 eV": 16, "5 eV": 8.3}, "plasmonic_quality_−ε1/ε2_at_633_nm": 0.03, "colour_CIELAB": {"L*": 75, "a*": 2, "b*": -5, "C*": 5}, "sunlight_absorbed_by_an_opaque_piece_percent": 41, "daylight_through_a_10_nm_film_percent": 29, "width_of_hyperbolic_range_eV": 0.0, "absorption_of_a_small_sphere_in_water_um2_per_um3": {"400 to 700 nm": 14, "700 to 1350 nm": 6.2}, "mean_interband_ε2_from_800_to_2500_nm": 25}, "ground_state": {"method": "r²SCAN", "program": "dft", "energy_above_hull_meV_per_atom": 50, "magnetic_order": "none"}, "notes_on_the_results": {"notes": ["The free electrons' plasma energy is 5.84 eV (6.5 across c and 4.1 along c). The plasmon is given for light polarised across c, where the crystal conducts best. With the transitions between bands, the lowest plasmon lies at 15.10 eV, where that polarisation's ε₁ rises through zero and ε₂, with the free electrons' part, is 1.0.", "Up to 8 eV, the mean ε₂ of the transitions between bands has local peaks of 36 at 1.0 eV and 19 at 2.7 eV. For light polarised across c, the ε₂ of the transitions between bands is already over 1 at 0.3 eV, the lowest energy that is looked at, so no onset is given. A clear window, in which it stays under 1 just above the plasmon, is looked for only where the plasmon lies under 5 eV.", "At 633 nm, by axis, ε is −4.5 + 16i across c and 7.8 + 11i along c. Depending on the polarisation, it reflects 56% across c and 38% along c, a contrast of 18 points.", "The absorption of a small sphere of it in water has no strong, clear peak between 0.5 and 5 eV, but rises to 60 μm² per μm³ by 5 eV. The sphere's plasmon needs ε₁ near −3.5 and a small ε₂.", "From 1.42 eV to 3.80 eV, ε₁ is negative for one polarisation and positive for another. But to count as hyperbolic it has to be larger in size than ε₂ in both, and no such range is 0.05 eV wide. Within that stretch it comes nearest at 1.64 eV, where ε is −9.8 + 19i across c and 5.4 + 11i along c."]}, "run_times": {"this_property": ["r²SCAN single point with independent-particle optics (7 atoms, 400 k-points, 115 bands, k·p interpolation between the k-points): 1.8 min on 4 vCPUs (Intel Xeon)."]}}